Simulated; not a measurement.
{"formula": "Ba2Zn4GeSi3", "space_group": "P-4m2", "property": "orbital make-up of the electronic states", "method": {"name": "r²SCAN, with Löwdin's projections of the states", "program": "our DFT code", "known_error": "In our tests on 61 crystals, our DFT code and VASP agreed within 0.05 eV on a centre and 1 point on a share nine times in ten, but another choice of orbitals often changes a share by 10 to 60% of itself, and typically moves a centre by 0.1 eV, or by 0.3 for an early metal's d and 0.7 for a metal's p."}, "notes": ["Our DFT code projects the states on free atoms' orbitals, made orthogonal by Löwdin's method, and our own script averages over energy, so counts and shares are approximate.", "A shell's centre is the mean energy of the middle 80% of its filled states, over all its element's atoms, and its marks are the means around their 10% and 90% points. Its count includes its share of the bonds, so a formally empty shell has one too.", "In our tests against measurement (in arXiv:1505.05245 and arXiv:2007.11150), r²SCAN put the d states of Zn and Cd 1.6 to 3.2 eV too high.", "Energies are from the Fermi level, and states are counted down to −17 eV. A shell may have gaps between its marks, so its centre is a mean and needn't be a level. Weight in a distant band can pull a mark far out, and the centre too.", "Densities of states are of both spins, and are converged to about 5%, except beside narrow peaks and in dips. Those at the Fermi level are averaged over about 0.1 eV, so beside a steep edge they take in its tail.", "The rest of the states lies in shells that aren't named, such as most elements' outer s, or in no orbital, as between the atoms. Most metals' empty p shells aren't projected on, so their neighbours' counts and shares take in part of that weight.", "The empty d shell of Ba is projected on for the shares, and not for the counts.", "The d shell of Ba is wide enough to take in part of the neighbours' states, so its weight at the Fermi level can be too high.", "These states are calculated without spin–orbit coupling, which would split Ba 5p."], "structure": {"cell": {"a": 4.439, "c": 10.554}, "sites": [["Ba", "2g", 0, 0.5, 0.2455], ["Zn", "1a", 0, 0, 0], ["Zn", "1b", 0.5, 0.5, 0], ["Zn", "2g", 0, 0.5, 0.6316], ["Ge", "1c", 0.5, 0.5, 0.5], ["Si", "1d", 0, 0, 0.5], ["Si", "2g", 0, 0.5, 0.8723]], "relaxed_in": "r²SCAN", "starting_structure": "a calculated one from the Alexandria database"}, "values": {"filled_shells": {"Ba 5p": {"electrons_per_atom": 6.0, "centre_eV": -13.36, "lower_mark_eV": -13.6, "upper_mark_eV": -11.9}, "Zn 3d": {"electrons_per_atom": 10.0, "centre_eV": -7.5, "lower_mark_eV": -7.9, "upper_mark_eV": -7.1}, "Ge 4s": {"electrons_per_atom": 1.7, "centre_eV": -8.22, "lower_mark_eV": -10.5, "upper_mark_eV": -3.3}, "Ge 4p": {"electrons_per_atom": 3.4, "centre_eV": -2.91, "lower_mark_eV": -7.6, "upper_mark_eV": -0.7}, "Si 3p": {"electrons_per_atom": 3.9, "centre_eV": -2.47, "lower_mark_eV": -6.5, "upper_mark_eV": -0.7}}, "states_at_the_fermi_level_per_eV_per_atom": 0.26, "mean_states_per_eV_per_atom_in_ranges_from_the_fermi_level": {"−1.5 to 0 eV": 0.41, "−0.3 to 0 eV": 0.25, "0 to 0.3 eV": 0.19, "0 to 1.5 eV": 0.2}, "shares_at_the_fermi_level_percent": {"Si 3p": 46, "Ge 4p": 19, "Ba 5d": 15, "Ge 4s": 3, "Zn 3d": 2, "the rest": 16}, "states_at_the_fermi_level_per_eV_per_atom_of_its_element": {"Ba 5d": 0.19, "Zn 3d": 0.014, "Ge 4s": 0.065, "Ge 4p": 0.48, "Si 3p": 0.4}}, "ground_state": {"method": "r²SCAN", "program": "our DFT code", "energy_above_hull_meV_per_atom": 38, "magnetic_order": "none"}, "notes_on_the_results": {"notes": ["Within 1.5 eV of the Fermi level the density of states, per eV and atom and averaged over about 0.1 eV, is highest (0.69) at the lower end of that range. Within 1.5 eV of the Fermi level it is lowest (0.10) at +0.70 eV."]}, "run_times": {"this_property": ["Our DFT code, r²SCAN single point with density of states, 2 runs (10 atoms, 256 k-points, 1,575-point k-mesh for the density of states): 25 to 26 s each on 16 vCPUs (AMD EPYC).", "Of these, the runs added for the analysis of the shells (methods run: r²SCAN) used 6.7 vCPU-minutes.", "Of these, the runs added for the analysis of the Fermi level (methods run: r²SCAN) used 6.9 vCPU-minutes.", "A calculation may also rest on runs that weren't added for it."]}}